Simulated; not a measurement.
{"subject": "Diffusion of one Mo adatom on two layers of pseudomorphic Mo on W(110)", "series": ["Adatoms on two layers of pseudomorphic Mo on W(110), in which the adatom changes", "Mo adatoms on W(110), with a pseudomorphic cap beneath them, in which the cap changes"], "substrate": "The cell has Mo₃₂W₄₈ and one adatom, in 10.95 × 10.95 Å at 109°, and is 24.4 Å high. It was cut from the bcc crystal (a = 3.162 Å in r²SCAN+rVV10), with close-packed rows along x, and its lowest 32 atoms are held. The added element's arrangement is a chosen model, begun on the sites that continue the metal's own stacking, and wasn't compared with others, such as mixed, clustered or misfitted ones. The clean slab was relaxed in each semilocal method, also from one random shake, which found nothing lower by over 0.02 eV. No other reconstruction was tried, whatever the real face does.", "method": {"r²SCAN+rVV10": "Plane-wave PAW in the DFT code, with a cutoff of 450 eV (the middle of a smooth one), 3 × 3 k-points centred on Γ, Gaussian smearing of 0.15 eV extrapolated to zero, and a dipole correction. Sites and saddles were run without spin, unless a test of each found a lower magnetic state. Each site and saddle is converged to 0.03 eV/Å on DFT's own forces, and each saddle's DFT curvature along its path is negative or nearly zero, unless a doubt says otherwise. Forces had an SCF tolerance of 1e-6 eV an atom, which is looser than the default. Each energy had the default, and the program's search for lower electronic states.", "PBEsol": "Converged in the same way at its own lattice constant (-0.2%), with a cutoff of 420 eV. Its points began at r²SCAN+rVV10's, and it had no search of its own for other sites or paths.", "RPBE": "Converged in the same way at its own lattice constant (+1.1%), with a cutoff of 420 eV. Its points began at r²SCAN+rVV10's, and it had no search of its own for other sites or paths.", "search": "The learned potential PET-MAD-S v1.6.0 and then PET-OMat-S v1.0.0, corrected to this case's 11 r²SCAN+rVV10 points, proposed the structures. From 6 unlike places it found 1 site and traced 2 paths between sites, and 2 exchanges with one surface atom, of which DFT followed the lowest if it came within about 0.6 eV of the hops. Every energy here is DFT's, but which sites a saddle joins, and the stability of each point in other directions, rest on that corrected potential. An exchange that DFT didn't follow can still end far below the adatom's lowest site.", "left_out": "The energies have no zero-point or thermal part, and no spin–orbit coupling. The cell is neutral, and the surface has no defects but those named."}, "known_errors": ["No measurement on a strained, capped, alloyed or partly covered metal was compared. Against 87 measured barriers on flat faces, mostly of metals, r²SCAN+rVV10's median error is 26% (0.08 eV), more often too high than too low, which misses our mark of 20%. Between cases that share an adatom or a substrate and differ by over 0.1 eV, it has the right order in 169 of 186 pairs, with a mean error of 47% of the mean difference. The measurements have errors too, and those of different laboratories sometimes differ severalfold. On the 67 that all three have, the median errors are 25% in r²SCAN+rVV10, 26% in PBEsol and 19% in RPBE.", "Against 26 measured adsorption energies of metal atoms, nearly all on metals, r²SCAN+rVV10's median error is 26% (0.53 eV; always guessing the measured median gives 15%), and it binds too strongly in 21. That misses our mark of 10%.", "A harder search from other starts, begun on another potential, was made for 24 random cases of this sort. It changed none of 31 barriers by over 0.03 eV, and 2 more had a value in only one of the searches. Rearranged structures are only met by chance, and it met one over 0.1 eV below the usual search's lowest in 1 of those cases. In one its lowest site was 1.6 eV (20%) higher.", "In 15 random cases on flat metals, two more layers with a finer k-mesh and more vacuum changed barriers by a mean of 0.01 eV (2% of their mean size) and at most 0.03 eV, and adsorption energies by a mean of 0.04 eV (1% or less of their mean size) and at most 0.14 eV. In 1 case the larger cell gave no barrier. In one more the two cells' lowest sites were unlike structures, 2.8 eV apart.", "In 11 random cases on flat metals, a wider cell changed barriers by a mean of 0.01 eV (3% of their mean size) and at most 0.07 eV, and adsorption energies by a mean of 0.04 eV (1% of their mean size) and at most 0.11 eV. In one more the two cells' lowest sites were unlike structures, 1.1 eV apart."], "meanings": "An adsorption energy is from the clean slab and the free atom, and is negative where the atom binds. A barrier for hopping is the highest saddle on the lowest route that was found from the adatom's lowest site to a copy of it, less that site's energy. A structure counts as rearranged, and not as a site, if an atom of the slab has left its place, or if the adatom lies over 2 Å below where it would touch the slab from above (by covalent radii).", "energies_eV": {"barrier for hopping, in the easiest direction": {"r²SCAN+rVV10": 0.615, "PBEsol": 0.632, "RPBE": 0.595}, "adsorption energy": {"r²SCAN+rVV10": -4.788, "PBEsol": -5.873, "RPBE": -4.663}}, "agreement_between_methods": ["The barrier for hopping spans 0.037 eV among these 3 methods, or 6% of their mean size.", "The adsorption energy spans 1.210 eV among these 3 methods, or 24% of their mean size.", "They agree on the sign of each energy that more than one of them gives."], "rates_per_second": {"about": "At 25, 100, 250 and 400 °C, for crossing one copy of that saddle from the site that its barrier counts from, by transition-state theory with no tunnelling or recrossing. Every method takes r²SCAN+rVV10's prefactors, which treat the adatom alone, on a held slab, as a quantum harmonic oscillator. The prefactors haven't been checked against measurements, and an error of 0.1 eV in a barrier changes a rate 49-fold at 25 °C and 5.6-fold at 400 °C.", "hopping, in the easiest direction": {"prefactor": "2.1e12, 2.1e12, 2.1e12, 2.1e12 (from vibrations of 1.9, 4.1 and 7.1 THz at the site, and 3.7 and 7.1 THz across the saddle)", "r²SCAN+rVV10": "8.4e1, 1.0e4, 2.5e6, 5.2e7", "PBEsol": "4.4e1, 6.1e3, 1.7e6, 3.9e7", "RPBE": "1.8e2, 1.9e4, 3.9e6, 7.3e7", "fastest_over_slowest": "4.2, 3.2, 2.3, 1.9"}}, "routes_in_r²SCAN+rVV10": {"barrier for hopping, in the easiest direction": "Routes of this height span the whole plane. On the corrected potential one of them has 1 move, of 2.7 Å, and advances by (2.7, 0.0) Å."}, "sites_and_saddles_in_r²SCAN+rVV10": {"lowest site": {"place": "a long bridge (the lattice's own site)", "nearest_neighbours_A": "1 Mo at 2.38, 1 Mo at 2.39, 1 Mo at 2.78, 1 Mo at 2.79", "height_over_the_clean_slab's_outermost_atom_A": 1.8, "most_displaced_atom_of_the_slab": "Mo, by 0.11 Å", "adatom's_Bader_charge_e": -0.12, "adatom's_Hirshfeld_moment_muB": 0.0, "change_in_the_work_function_eV": -0.38, "atoms_around_the_adatom_A": "Mo 0.00 0.00 0.00; Mo 0.92 1.30 -1.78; Mo -0.92 -1.30 -1.78; Mo 1.81 -1.28 -1.69; Mo -1.81 1.28 -1.69; Mo 0.00 0.00 -3.95"}, "saddle of the hop": {"energy_over_the_lowest_site_eV": 0.615, "place": "a short bridge", "nearest_neighbours_A": "2 Mo at 2.33", "height_over_the_clean_slab's_outermost_atom_A": 1.82, "most_displaced_atom_of_the_slab": "Mo, by 0.11 Å", "adatom's_Bader_charge_e": -0.08, "adatom's_Hirshfeld_moment_muB": 0.0, "change_in_the_work_function_eV": -0.33, "adatom's_rough_share_of_the_motion_along_the_path": 0.95, "atoms_around_the_adatom_A": "Mo 0.00 0.00 0.00; Mo -0.46 1.38 -1.82; Mo 0.47 -1.38 -1.82; Mo -2.22 -1.24 -1.74; Mo 2.23 1.24 -1.74; Mo -3.20 1.32 -1.78; Mo 3.21 -1.32 -1.78; Mo -1.37 -0.03 -3.95; Mo 1.38 0.02 -3.95"}}, "clean_surface": {"work_function_eV": {"r²SCAN+rVV10": 4.63, "PBEsol": 4.62, "RPBE": 4.33}, "top_layer's_d_band_centre_from_the_Fermi_level_eV": {"r²SCAN+rVV10": {"Mo": -0.21}}}, "free_atom": {"moment_muB": {"r²SCAN+rVV10": 6.0, "PBEsol": 6.0, "RPBE": 6.0}}, "run_times": ["r²SCAN+rVV10 relaxation of a bulk metal in the DFT code (1 atoms): 9 s on 8 vCPUs (AMD EPYC).", "r²SCAN+rVV10 relaxation of a clean slab (80 atoms): 553 s on 16 vCPUs (AMD EPYC).", "search for sites and paths on the learned potential PET-MAD-S v1.6.0 (81 atoms): 166 s on 8 vCPUs (Intel Xeon).", "r²SCAN+rVV10 single points that steer the search in the DFT code, 2 runs (81 atoms): 363 to 368 s each on 16 vCPUs (AMD EPYC).", "search for sites and paths on the learned potential PET-OMat-S v1.0.0, corrected to the DFT points so far, 2 runs (81 atoms): 130 to 183 s each on 8 vCPUs (AMD EPYC, Intel Xeon).", "r²SCAN+rVV10 points that settle a minimum, and its search for lower states, in the DFT code (81 atoms): 1,441 s on 16 vCPUs (AMD EPYC).", "r²SCAN+rVV10 points that settle a saddle, and its search for lower states, in the DFT code (81 atoms): 1,035 s on 16 vCPUs (Intel Xeon).", "r²SCAN+rVV10 single point of a clean slab, with the search for lower states, in the DFT code (80 atoms): 870 s on 16 vCPUs (Intel Xeon).", "r²SCAN+rVV10 states of a free atom in the DFT code (1 atoms): 25 s on 8 vCPUs (AMD EPYC).", "r²SCAN+rVV10 single points for the adatom's vibrations in the DFT code, 2 runs (81 atoms): 421 to 662 s each on 16 vCPUs (Intel Xeon, Intel Xeon 6975P-C).", "PBEsol relaxation of a bulk metal in the DFT code (1 atoms): 8 s on 8 vCPUs (AMD EPYC).", "PBEsol relaxation of a clean slab, 2 runs (80 atoms): 32 to 296 s each on 16 vCPUs (AMD EPYC).", "PBEsol single point of a clean slab, with the search for lower states, in the DFT code (80 atoms): 724 s on 16 vCPUs (AMD EPYC 9755).", "PBEsol states of a free atom in the DFT code (1 atoms): 10 s on 8 vCPUs (AMD EPYC).", "PBEsol points that settle a minimum, and its search for lower states, in the DFT code (81 atoms): 809 s on 16 vCPUs (AMD EPYC 9755).", "PBEsol points that settle a saddle, and its search for lower states, in the DFT code (81 atoms): 723 s on 16 vCPUs (Intel Xeon).", "RPBE relaxation of a bulk metal in the DFT code (1 atoms): 7 s on 8 vCPUs (AMD EPYC).", "RPBE relaxation of a clean slab, 2 runs (80 atoms): 36 to 281 s each on 16 vCPUs (AMD EPYC).", "RPBE single point of a clean slab, with the search for lower states, in the DFT code (80 atoms): 455 s on 16 vCPUs (Intel Xeon).", "RPBE states of a free atom in the DFT code (1 atoms): 9 s on 8 vCPUs (AMD EPYC).", "RPBE points that settle a minimum, and its search for lower states, in the DFT code (81 atoms): 555 s on 16 vCPUs (Intel Xeon 6975P-C).", "RPBE points that settle a saddle, and its search for lower states, in the DFT code (81 atoms): 548 s on 16 vCPUs (AMD EPYC)."]}